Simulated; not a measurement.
{"material": "amorphous SiO₂/largely crystalline HfO₂ with an oxide layer of 50% Ba and 50% Ga", "family": "dipole layers between amorphous silica and largely crystalline hafnia", "design": {"dopant": "Ga", "codopant": "Ba", "share": 50}, "added_cations_1e14_per_cm2": {"Ba": 3.63, "Ga": 3.63}, "method": "Learned potentials made this structure. NEP89 quenched the two films, and PET-MAD relaxed them, and then, with every mass set to 25 u, melted the middle of the stack at 5000 K, held it at 3200 K for 4.5 ps, cooled it to 1400 K in 9 ps and then to 100 K, and relaxed it. r²SCAN at 500 eV (PAW, Γ point, dipole correction) then relaxed it for up to 12 steps, towards 0.12 eV/Å. Atoms tagged 0 stayed where the potentials put them, and those tagged 2 moved as one body. The undoped stacks' and crystalline oxides' values were calculated beforehand in the DFT code, with the same PAW files. A threshold shift is the vacuum step of a blank, which is the same stack with a layer of HfO₂, less this stack's.", "check_against_measurements": "This method missed its check: for six elements, differences between mean shifts were 0.32 V off, where 0.25 was allowed and predicting no change gives 0.44. That supports a large change's direction, and not its size. The other quantities are unchecked. No measured shift was compared for Ba. No measured shift was compared for Ga.", "limits": "There is no silicon channel, gate metal or fixed charge, and the layer was put at the interface by hand. The potentials have no explicit long-range electrostatics. PET-MAD's energies favour large dipoles more than r²SCAN's do, so it probably exaggerates differences between layers. The slab's free faces can set its gap. The melt's height is fixed by an assumed volume for each oxide, which the added thickness mostly repeats.", "note": "This is one small glass. Its step scatters from glass to glass by 0.6 to 1.2 V, depending on the layer, so only the mean of many is a prediction. A state's shares are as the DFT code divides it among the atoms, and another division would give other shares.", "zero_of_the_shifts": "The blank only adds HfO₂ to HfO₂, which should shift nothing, yet its vacuum step lies 0.26 ± 0.05 V from that of the stack with no layer, for an unknown cause. So the zero of these shifts is unsure by about that much, and those from the blank were mostly more negative than the measured ones.", "threshold_shift_of_all_cells_V": {"mean": -0.695, "standard_error": 0.082, "cells": 128, "mean_from_the_stack_with_no_layer": -0.43}, "r2SCAN": {"vacuum_step_hafnia_less_silica_eV": 1.302, "slab_gap_eV": 2.625, "highest_filled_state_shares": {"O": 0.95, "Si": 0.0, "Hf": 0.05, "Ba": 0.0, "Ga": 0.0}, "lowest_empty_state_shares": {"O": 0.62, "Si": 0.34, "Hf": 0.0, "Ba": 0.02, "Ga": 0.01}, "threshold_shift_V": -2.267, "largest_force_left_eV_per_angstrom": 0.114, "dopants": {"Ba": {"effective_coordination_number": 5.15, "oxygen_bond_angstrom": 2.663, "share_of_its_oxygens_on_Si": 0.5, "share_of_its_oxygens_on_Hf": 0.55}, "Ga": {"effective_coordination_number": 3.73, "oxygen_bond_angstrom": 1.837, "share_of_its_oxygens_on_Si": 0.36, "share_of_its_oxygens_on_Hf": 0.36}}, "Si_O_Si_bridges": 43, "oxygens_on_one_Si": 10, "O_O_bonds": 0}, "HSE06_on_that_structure": {"vacuum_step_hafnia_less_silica_eV": 1.294, "slab_gap_eV": 3.55}, "structure_from_the_learned_potentials": {"cell_angstrom": [10.5, 10.5, 29.0], "elements": "O Si Si Si O O O Si O O O O O O O Si O O Si Si O O Si O O Si O O Si O Si O Si O Si O O O Si O O O O O Si Si O O O Si O O O O Si O O Si O O O O O Si O Si O Si Si Si O O O O Hf O O O Hf Hf O Hf O Hf Hf O O Hf O O O O Hf O O O O Hf Hf O O O Hf O O Hf O O O O Hf O Hf Hf O O Hf Hf Hf O O O O O O O O O Hf O O Hf Hf Hf Hf O O O O Hf O O O O O O O O O Ba Ga O Ga Ba O O Ba Ga O Ba O Ga", "tags": "000101011001010100111011011100010111100000010000100101010111101011000101121212111112222212121112122222221121222112121211212212111121221211222111111111111111111111", "positions_angstrom": [[7.743, 0.365, 5.587], [9.655, 6.299, 8.206], [7.18, 1.645, 6.462], [8.317, 6.596, 11.0], [1.966, 5.513, 5.789], [2.682, 4.122, 9.682], [10.245, 7.582, 7.421], [1.905, 9.021, 10.358], [1.235, 10.391, 10.896], [6.762, 8.245, 5.393], [7.498, 1.3, 8.04], [10.471, 2.191, 10.934], [8.402, 5.485, 7.556], [5.634, 9.391, 11.876], [0.429, 5.288, 8.128], [0.312, 7.045, 12.306], [3.124, 0.401, 6.814], [3.268, 7.054, 7.552], [10.011, 10.485, 16.283], [3.15, 3.566, 11.137], [7.019, 5.564, 10.97], [9.973, 4.476, 5.836], [5.369, 5.723, 11.093], [5.916, 0.371, 15.065], [5.882, 6.712, 7.38], [9.895, 7.805, 15.074], [7.819, 8.031, 11.519], [7.356, 10.272, 10.136], [1.796, 0.036, 7.684], [5.55, 1.588, 6.263], [4.544, 6.226, 8.138], [0.877, 7.851, 10.962], [3.195, 3.532, 8.23], [8.984, 6.809, 9.557], [2.326, 5.072, 13.824], [8.849, 5.477, 17.544], [2.517, 3.949, 12.584], [1.057, 1.199, 8.578], [6.973, 10.341, 8.589], [4.412, 6.795, 5.254], [4.245, 4.676, 7.756], [9.366, 8.758, 5.402], [4.045, 2.17, 8.339], [4.928, 6.845, 12.232], [7.913, 9.271, 5.982], [8.308, 4.665, 6.158], [7.144, 5.593, 5.355], [2.264, 9.379, 8.729], [2.657, 2.006, 10.92], [2.872, 6.86, 5.974], [5.365, 10.351, 8.231], [4.797, 6.379, 9.726], [7.734, 9.245, 7.631], [3.301, 8.671, 11.095], [6.051, 6.814, 5.768], [4.713, 4.211, 11.278], [7.751, 3.126, 6.132], [7.208, 9.516, 11.604], [10.07, 7.942, 13.431], [3.946, 8.755, 13.774], [6.652, 5.404, 13.849], [1.903, 3.441, 7.218], [1.534, 6.241, 12.996], [0.908, 4.65, 6.695], [3.701, 5.586, 14.49], [4.382, 8.449, 12.272], [0.64, 10.018, 6.713], [0.274, 8.526, 6.221], [4.538, 0.976, 7.381], [1.192, 1.408, 10.272], [1.712, 7.989, 5.584], [9.581, 6.021, 11.851], [5.478, 7.725, 15.783], [2.234, 5.83, 21.925], [9.994, 2.461, 19.53], [10.207, 2.334, 21.719], [9.033, 0.728, 15.2], [2.234, 9.33, 21.928], [4.638, 2.226, 19.644], [4.841, 5.853, 19.52], [8.411, 7.739, 15.734], [10.04, 5.947, 19.526], [0.131, 9.157, 15.573], [3.7, 9.329, 23.326], [6.364, 0.586, 22.224], [7.48, 2.337, 21.926], [4.952, 5.835, 21.741], [6.364, 7.584, 22.224], [0.486, 3.266, 17.762], [4.995, 0.583, 23.698], [3.719, 5.28, 17.851], [7.81, 4.086, 23.742], [10.242, 9.363, 19.506], [6.116, 4.052, 19.95], [0.868, 4.086, 20.14], [7.477, 9.335, 21.929], [3.73, 0.303, 19.444], [3.7, 2.328, 23.326], [8.957, 2.334, 23.306], [10.249, 7.584, 23.673], [7.809, 0.587, 23.741], [10.205, 5.833, 21.718], [3.699, 5.829, 23.323], [4.952, 9.334, 21.742], [0.657, 7.588, 20.176], [2.269, 0.402, 17.954], [2.552, 7.578, 23.742], [8.878, 0.563, 19.922], [2.552, 4.079, 23.741], [4.995, 7.58, 23.699], [1.12, 0.579, 22.206], [3.619, 4.023, 20.065], [10.405, 4.766, 16.434], [1.12, 4.079, 22.204], [6.158, 0.577, 20.127], [2.552, 0.579, 23.746], [7.338, 4.042, 18.262], [8.957, 5.833, 23.306], [2.242, 4.147, 18.605], [3.134, 2.372, 18.05], [10.25, 4.081, 23.674], [8.923, 7.707, 18.982], [10.248, 0.584, 23.674], [4.995, 4.083, 23.7], [6.376, 5.98, 18.117], [4.953, 2.336, 21.743], [6.153, 7.53, 20.188], [6.496, 9.274, 18.096], [5.027, 9.152, 19.637], [3.836, 7.658, 19.17], [2.235, 2.328, 21.928], [7.519, 7.522, 17.544], [1.119, 7.58, 22.204], [8.956, 9.333, 23.306], [7.471, 0.643, 18.536], [7.479, 5.834, 21.927], [0.971, 5.768, 18.093], [8.851, 4.216, 19.759], [7.81, 7.584, 23.74], [6.364, 4.085, 22.224], [10.205, 9.334, 21.719], [3.569, 10.084, 16.583], [0.913, 0.802, 19.755], [9.136, 10.059, 17.599], [7.916, 0.031, 12.602], [1.581, 4.23, 14.992], [0.813, 0.924, 16.501], [1.23, 9.238, 18.198], [0.295, 6.572, 15.57], [0.385, 2.146, 13.891], [7.562, 4.053, 14.682], [6.739, 3.875, 16.294], [4.812, 9.438, 15.354], [8.002, 2.535, 11.061], [9.369, 3.983, 14.937], [8.521, 2.328, 18.069], [2.582, 7.44, 16.847], [7.462, 0.826, 14.242], [5.97, 2.157, 18.133], [4.615, 2.684, 15.9], [7.384, 2.547, 13.559], [5.358, 6.402, 14.53]]}, "structure_after_r2SCAN": {"cell_angstrom": [10.5, 10.5, 29.0], "elements": "O Si Si Si O O O Si O O O O O O O Si O O Si Si O O Si O O Si O O Si O Si O Si O Si O O O Si O O O O O Si Si O O O Si O O O O Si O O Si O O O O O Si O Si O Si Si Si O O O O Hf O O O Hf Hf O Hf O Hf Hf O O Hf O O O O Hf O O O O Hf Hf O O O Hf O O Hf O O O O Hf O Hf Hf O O Hf Hf Hf O O O O O O O O O Hf O O Hf Hf Hf Hf O O O O Hf O O O O O O O O O Ba Ga O Ga Ba O O Ba Ga O Ba O Ga", "tags": "000101011001010100111011011100010111100000010000100101010111101011000101121212111112222212121112122222221121222112121211212212111121221211222111111111111111111111", "positions_angstrom": [[7.743, 0.365, 5.587], [9.655, 6.299, 8.206], [7.18, 1.645, 6.462], [8.308, 6.541, 10.94], [1.966, 5.513, 5.789], [2.654, 4.103, 9.66], [10.245, 7.582, 7.421], [1.917, 9.001, 10.322], [1.231, 10.361, 10.879], [6.762, 8.245, 5.393], [7.498, 1.3, 8.04], [10.547, 2.216, 10.893], [8.402, 5.485, 7.556], [5.649, 9.405, 11.811], [0.429, 5.288, 8.128], [0.361, 6.976, 12.074], [3.124, 0.401, 6.814], [3.268, 7.054, 7.552], [10.098, 10.535, 15.922], [3.202, 3.515, 11.073], [7.042, 5.5, 10.776], [9.973, 4.476, 5.836], [5.415, 5.691, 11.07], [6.0, 0.358, 14.876], [5.882, 6.712, 7.38], [9.879, 7.879, 14.691], [7.758, 7.939, 11.49], [7.391, 10.214, 10.099], [1.796, 0.036, 7.684], [5.55, 1.588, 6.263], [4.544, 6.226, 8.138], [0.914, 7.76, 10.72], [3.195, 3.532, 8.23], [8.96, 6.874, 9.505], [2.39, 5.086, 13.653], [8.78, 5.572, 17.065], [2.567, 3.877, 12.505], [1.057, 1.199, 8.578], [6.973, 10.341, 8.589], [4.412, 6.795, 5.254], [4.245, 4.676, 7.756], [9.366, 8.758, 5.402], [4.045, 2.17, 8.339], [4.96, 6.866, 12.137], [7.913, 9.271, 5.982], [8.308, 4.665, 6.158], [7.144, 5.593, 5.355], [2.264, 9.379, 8.729], [2.737, 1.945, 10.844], [2.872, 6.86, 5.974], [5.365, 10.351, 8.231], [4.793, 6.359, 9.711], [7.734, 9.245, 7.631], [3.304, 8.675, 11.064], [6.051, 6.814, 5.768], [4.75, 4.168, 11.189], [7.751, 3.126, 6.132], [7.229, 9.451, 11.563], [10.106, 8.002, 13.052], [3.96, 8.773, 13.71], [6.681, 5.408, 13.381], [1.903, 3.441, 7.218], [1.617, 6.209, 12.742], [0.908, 4.65, 6.695], [3.791, 5.576, 14.249], [4.402, 8.451, 12.22], [0.64, 10.018, 6.713], [0.274, 8.526, 6.221], [4.538, 0.976, 7.381], [1.236, 1.378, 10.262], [1.712, 7.989, 5.584], [9.621, 5.926, 11.689], [5.646, 7.678, 15.536], [2.245, 5.921, 21.431], [9.969, 2.555, 19.06], [10.218, 2.426, 21.224], [9.125, 0.854, 14.889], [2.246, 9.422, 21.434], [4.644, 2.344, 19.187], [4.797, 5.962, 19.062], [8.388, 7.85, 15.297], [10.032, 6.037, 19.081], [0.163, 9.213, 15.163], [3.711, 9.42, 22.831], [6.376, 0.678, 21.729], [7.491, 2.429, 21.432], [4.963, 5.927, 21.247], [6.376, 7.675, 21.729], [0.455, 3.31, 17.299], [5.006, 0.674, 23.204], [3.689, 5.39, 17.386], [7.821, 4.178, 23.248], [10.209, 9.419, 19.054], [6.09, 4.113, 19.486], [0.859, 4.175, 19.643], [7.488, 9.427, 21.434], [3.718, 0.427, 19.108], [3.711, 2.42, 22.831], [8.968, 2.426, 22.812], [10.26, 7.676, 23.178], [7.82, 0.678, 23.247], [10.216, 5.925, 21.224], [3.71, 5.921, 22.829], [4.963, 9.426, 21.248], [0.663, 7.658, 19.677], [2.28, 0.47, 17.654], [2.563, 7.67, 23.247], [8.87, 0.672, 19.447], [2.563, 4.171, 23.247], [5.006, 7.672, 23.204], [1.131, 0.671, 21.712], [3.594, 4.125, 19.585], [10.338, 4.82, 16.035], [1.131, 4.171, 21.709], [6.169, 0.664, 19.62], [2.563, 0.67, 23.252], [7.296, 4.116, 17.819], [8.968, 5.925, 22.811], [2.237, 4.218, 18.111], [3.138, 2.44, 17.584], [10.261, 4.172, 23.18], [8.908, 7.786, 18.532], [10.258, 0.675, 23.18], [5.006, 4.174, 23.205], [6.346, 6.028, 17.702], [4.964, 2.428, 21.248], [6.158, 7.649, 19.672], [6.487, 9.372, 17.582], [5.02, 9.255, 19.148], [3.81, 7.761, 18.719], [2.246, 2.419, 21.433], [7.465, 7.568, 17.118], [1.13, 7.672, 21.709], [8.967, 9.425, 22.812], [7.475, 0.729, 18.056], [7.49, 5.926, 21.432], [0.924, 5.82, 17.611], [8.826, 4.298, 19.275], [7.821, 7.675, 23.246], [6.376, 4.176, 21.73], [10.216, 9.425, 21.224], [3.677, 10.065, 16.396], [0.917, 0.891, 19.291], [9.168, 10.122, 17.184], [8.015, -0.045, 12.491], [1.621, 4.304, 14.826], [0.92, 0.958, 16.078], [1.2, 9.317, 17.751], [0.242, 6.61, 15.138], [0.535, 2.152, 13.688], [7.576, 4.063, 14.275], [6.638, 4.076, 15.822], [4.955, 9.413, 15.248], [8.05, 2.515, 10.923], [9.378, 3.999, 14.46], [8.501, 2.42, 17.567], [2.516, 7.53, 16.424], [7.517, 0.837, 14.046], [5.963, 2.258, 17.645], [4.627, 2.654, 15.462], [7.253, 2.504, 13.277], [5.478, 6.307, 14.356]]}, "run_times": ["melt and quench of 2 cells with the learned potential PET-MAD, 64 runs (162 atoms): 2,363 to 5,085 s each on 4 vCPUs (AMD EPYC, Intel Xeon).", "r²SCAN relaxation, 128 runs (162 atoms): 105 to 721 s each on 16 vCPUs (AMD EPYC, Intel Xeon).", "HSE06 single point, 4 runs (162 atoms): 420 to 1,134 s each on 16 vCPUs (AMD EPYC, Intel Xeon)."]}